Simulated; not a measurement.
{"formula": "RbPuVCl6", "space_group": "P-31c", "property": "magnetic ground state among collinear orders", "method": {"name": "r²SCAN+U+rVV10 (U = 1 eV on V)", "program": "dft", "known_error": "On oxides and halides with a U in our tests, it told rightly whether a magnet has a net moment or is an antiferromagnet in 158 of 184, missed measured ordered moments by 0.3 μB on average, and gave an order to 10 of 11 that really have none."}, "notes": ["The moments are spins alone, and a site's is that within a sphere whose radius is about 0.4 of its atom's shortest bond.", "The values with spin–orbit coupling rest on a further run, with no atom moved and the spins started along c. All the others leave it out. A small change in an actinide's spin doesn't show that the coupling matters little.", "A partly filled 5f shell has several states in r²SCAN, and a calculation can end in one that is up to 0.1 eV per atom above the lowest, with another gap and another ranking of the magnetic orders.", "The moments on plutonium are the spins alone, without the orbital moment, which opposes the spin and is usually as large or larger. The real moments on plutonium, and their order, may be quite different, or they may vanish. With five 5f electrons plutonium's real moment is about 1 μB at most, and with six it is zero, so a larger spin here doesn't mean a larger real moment.", "r²SCAN puts the filled 5f levels of plutonium too high and the empty ones too low, so the real gap may be much wider than r²SCAN's, as it was by 1.5 to 2 eV in our tests of three dioxides.", "With spin–orbit coupling a gap in r²SCAN+U+rVV10 is usually too narrow, so it needn't be nearer the real one than the gap without."], "caution": "Some of these results are doubtful; see the notes after them.", "structure": {"cell": {"a": 6.757, "c": 14.229}, "sites": [["Rb", "2b", 0, 0, 0], ["Pu", "2c", "1/3", "2/3", 0.25], ["V", "2d", "2/3", "1/3", 0.25], ["Cl", "12i", 0.025, 0.3765, 0.6464]], "relaxed_in": "r²SCAN+U+rVV10 (U = 1 eV on V)", "starting_structure": "a calculated one from the Alexandria database"}, "values": {"magnetic_order": "antiferromagnetic", "kind_of_order_is_decided_in_this_method": false, "net_moment_μB_per_formula_unit": 0.0, "site_moments_μB": {"Pu": [4.69, -4.69], "V": [2.49, -2.49]}, "with_spin_orbit": {"sizes_of_spin_moments_μB": {"Pu": 4.53, "V": 2.49}}, "without_it_on_the_same_k_points": {"sizes_of_spin_moments_μB": {"Pu": 4.69, "V": 2.49}}, "list_of_orders_from_another_structure_or_filling": [{"order": "spins opposed in 1/3 of the Pu–V pairs at 3.85 Å and all at 7.28 Å", "energy_meV_per_magnetic_atom": -29}, {"order": "spins opposed in 1/3 of the Pu–V pairs at 3.85 Å and none at 7.28 Å", "energy_meV_per_magnetic_atom": -29}, {"order": "spins opposed in 1/3 of the Pu–V pairs at 3.85 Å and half at 7.28 Å", "energy_meV_per_magnetic_atom": -29}, {"order": "spins opposed in 2/3 of the Pu–V pairs at 3.85 Å and all at 7.28 Å", "energy_meV_per_magnetic_atom": -24}, {"order": "parallel spins", "energy_meV_per_magnetic_atom": 0}, {"order": "spins opposed in all of the Pu–V pairs at 3.85 Å and half at 7.28 Å", "energy_meV_per_magnetic_atom": 108}, {"order": "the ground state's order (spins opposed in all of the Pu–V pairs at 3.85 Å and none at 7.28 Å)", "energy_meV_per_magnetic_atom": 115}, {"order": "Pu opposed to V (spins opposed in all of the Pu–V pairs at 3.85 Å and all at 7.28 Å)", "energy_meV_per_magnetic_atom": 115}]}, "ground_state": {"method": "r²SCAN+U+rVV10", "program": "dft", "energy_above_hull_meV_per_atom": 62}, "notes_on_the_results": {"notes": ["By their coarse meshes of k-points, the list's energies can be several meV off.", "The magnetic order is undecided, since the lowest states are too close to rank with confidence. One of them has a net moment of 8.0 μB per formula unit, and the values are for another. Spins are opposed in all of the Pu–V pairs at 3.90 Å. The spins form alternating (100) layers, 1.9 to 3.9 Å apart.", "This is the lowest state found from 13 collinear starts. The list's distances and energies, per Pu or V atom, are from rougher runs with fewer k-points, on the structure to which parallel spins first relaxed. With the two compared states relaxed and with the full k-points, this state lies 0.4 meV per Pu or V atom below parallel spins. The order that is lowest in the list ends 2.4 meV per Pu or V atom above this one. The list leaves out further states, from −24 up. In the list, the states at +108 and +115 are metals.", "Parallel spins gain 43 meV per Pu or V atom by a distortion that changes the crystal's symmetry, to which an opposed order led, and the comparison allows for that. Much of that gain may come from another filling of the f orbitals, and not from the atoms' moves.", "A distortion to a lower symmetry strains the crystal by up to 0.4% and shifts atoms by up to 0.03 Å, which is averaged out in the structure that is given.", "The list is from before parallel spins gained 43 meV per Pu or V atom, so its differences hold much of that gain, and aren't couplings of the spins."]}}